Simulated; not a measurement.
{"formula": "CuSbS2", "space_group": "Pnma", "property": "relaxed structure and ground state", "method": {"name": "rVV10", "program": "VASP 6.6.1", "in_general": "The crystal is relaxed with density functional theory in VASP, a plane-wave PAW code, using rVV10, a nonlocal van der Waals functional, with spin. DFT starts from a learned potential's guess (PET-MAD or PET-OMat) where that lies near the starting structure, and from the starting structure too where the guess goes far. A few collinear magnetic orders are tried wherever a moment survives, and the relaxation keeps the starting symmetry unless such an order lowers it. All this is at 0 K, for perfectly ordered crystals, without zero-point energy, spin–orbit coupling or a Hubbard U. VASP gives the energies, forces and stresses, and our own optimiser moves the atoms and the cell, with the stress corrected for the finite cutoff."}, "values": {"volume_Å3_per_atom": 21.86, "density_g_per_cm3": 4.74, "formation_energy_eV_per_atom": -0.293, "band_gap_eV": 0.71, "least_direct_gap_eV": 0.73, "magnetic_order": "none"}, "structure": {"cell": {"a": 6.18, "b": 3.859, "c": 14.663}, "sites": [["Cu", "4c", 0.2498, 0.25, 0.1735], ["Sb", "4c", 0.268, 0.25, 0.9353], ["S", "4c", 0.1236, 0.25, 0.3221], ["S", "4c", 0.3731, 0.25, 0.5991]], "relaxed_in": "rVV10", "starting_structure": "a measured one from the Crystallography Open Database", "before_relaxation": {"space_group": "Pnma", "cell": {"a": 6.016, "b": 3.797, "c": 14.499}, "sites": [["Cu", "4c", 0.2463, 0.25, 0.1721], ["Sb", "4c", 0.2755, 0.25, 0.9364], ["S", "4c", 0.131, 0.25, 0.3213], ["S", "4c", 0.376, 0.25, 0.596]]}}, "measured": ["Measured at an unlisted temperature: a = 6.016 Å, b = 3.797 Å and c = 14.499 Å (Razmara et al., Mineralogical Magazine, 1997; COD 9009503). The relaxed volume is 5.6% larger. In the measured cell, the relaxed fractional coordinates put every atom within 0.05 Å of its measured place."], "notes_on_the_results": {"notes": ["Relaxed CuSbS₂: space group Pnma, 16 atoms in the primitive cell, 21.86 Å³ per atom, 4.74 g/cm³", "Neighbours: Cu has 4 S (2 at 2.31 and 2 at 2.34 Å) [CuS₄ tetrahedron]. Sb has 5 S (1 at 2.49, 2 at 2.63 and 2 at 3.20 Å) [SbS₃ trigonal pyramid; 1 more S at 3.77 Å]. S1 has 2 Cu at 2.31 Å (111° apart) and 2 Sb at 2.63 Å. S2 has 2 Cu at 2.34 Å and 3 Sb (1 at 2.49 and 2 at 3.20 Å). The shortest Cu–Sb distance is 3.49 Å, Cu–Cu 3.82 Å and Sb–Sb 3.86 Å.", "The strongest bonds, judged by their lengths, form layers, and the shortest contact between those is Sb–S at 3.20 Å.", "Formation energy: −0.293 eV per atom, from fcc Cu (space group Fm-3m), rhombohedral Sb (space group R-3m) and orthorhombic S₈ (space group Fddd).", "Magnetism: no moments survive from a start with parallel spins.", "Band gap (rVV10): 0.71 eV, indirect, from Γ to a point near k = (0.14, 0, 0). At their nearest, the two edges' k-points lie 0.14 Å⁻¹ apart. The least direct gap is 0.73 eV, at a point near k = (0.14, 0, 0). Here k is in the reciprocal axes of the conventional cell."]}, "run_times": {"this_calculation": ["VASP, rVV10 single point, 2 runs (16 atoms): 62 s (16 k-points, spin-polarised, light settings) and 2.0 min (64 k-points) on 32 vCPUs.", "The learned potential PET-OMat, finite-difference Hessian to precondition DFT's relaxation, 2 runs (16 atoms): 7 to 12 s each on 4 vCPUs (AMD EPYC).", "VASP, rVV10 relaxation, 2 runs (16 atoms): 6.2 min (24 k-points, 6 steps) and 8.7 min (64 k-points, 3 steps) on 32 vCPUs.", "VASP, rVV10 single point with band energies (16 atoms, 64 k-points, bands at 140 k-points): 6.6 min on 32 vCPUs (Intel Xeon).", "Together these used 13 vCPU-hours."]}}